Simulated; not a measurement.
{"formula": "Mg2CdO2(SO4)", "space_group": "P-1", "property": "band gap", "method": {"name": "HSE06, without phonons or spin–orbit coupling, but for the values that name the coupling", "program": "dft", "known_error": "In our tests on crystals other than halides to which it gave 4 to 6 eV, HSE06 missed 14 measured band gaps by 0.4 eV on average, nearly always too narrow, and 28 edges of absorption by as much, either way."}, "structure": {"cell": {"a": 6.454, "b": 6.615, "c": 6.638, "alpha": 75.04, "beta": 61.46, "gamma": 88.6}, "sites": [["Mg", "2i", 0.1699, 0.2163, -0.0001], ["Mg", "2i", 0.3116, 0.6293, 0.5573], ["Cd", "2i", 0.1588, 0.168, 0.5112], ["S", "2i", 0.3074, 0.7157, 0.0375], ["O", "2i", 0.0627, 0.8179, 0.6575], ["O", "2i", 0.1533, 0.8861, 0.033], ["O", "2i", 0.2373, 0.6027, 0.2862], ["O", "2i", 0.2715, 0.5696, 0.919], ["O", "2i", 0.3353, 0.3151, 0.6444], ["O", "2i", 0.4427, 0.189, 0.0925]], "relaxed_in": "r²SCAN", "starting_structure": "a calculated one from the Open Quantum Materials Database"}, "values": {"band_gap_eV": 4.7, "gap_type": "direct", "valence_top_at": "Γ", "conduction_bottom_at": "Γ", "least_direct_gap_eV": 4.7, "band_gap_with_spin_orbit_eV": 4.7}, "ground_state": {"method": "r²SCAN", "program": "dft", "energy_above_hull_meV_per_atom": 44, "band_gap_eV": 3.61, "magnetic_order": "none"}, "notes_on_the_results": {"notes": ["Spin–orbit coupling doesn't change the gap in r²SCAN on this structure, and so is taken not to change HSE06's."]}, "run_times": {"this_property": ["HSE06 single point with band energies (20 atoms, 3×3×3 k-mesh, bands at 7 k-points): 20 s on 16 vCPUs (Intel Xeon).", "r²SCAN+SOC single point with band energies (20 atoms, 48 k-points, with a search for the band edges over many further k-points): 24 s on 16 vCPUs (Intel Xeon).", "Together these used 12 vCPU-minutes.", "Of these, the runs added for a study of the band edges with spin–orbit coupling (methods run: r²SCAN+SOC) used 6.4 vCPU-minutes.", "A calculation may also rest on runs that weren't added for it."]}}